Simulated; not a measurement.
{"series": "Reduction of Sn(IV) with n × fluoride, at a net charge of 0, to Sn(II), with a proton for each electron", "what_changes": "the number of ligands, n", "about": "These values are gathered from the members' own records, and the series may have further members that aren't given here. A pair of members is compared in the methods that have both. The methods disagree on it if two put it in opposite orders, each by more than any stated margin, and it's otherwise too close to tell if one is within that margin. Signs are counted likewise. A percentage is null where the mean size is within the margin. Agreement between methods doesn't show that they're right.", "quantities": [{"quantity": "standard potential against the hydrogen electrode, in V, with 12 outer waters", "methods_and_checks": ["Single points in def2-TZVPD and SMD water, with any CCSD(T) in a local approximation (DLPNO) and near its basis limit, on B3LYP-D4's structures and vibrations of the lowest forms that a learned potential proposed, at 25 °C. Any CCSD(T) has ωB97M-V's outer waters. All methods share their arrangements, which scatter by about 6 kJ/mol a solute, so small differences between members may be chance. Against 76 potentials that were measured, or follow from measured constants, ωB97M-V's values with 12 outer waters were 0.20 V off on average (34% of their mean size), with a mean error of +0.12. The other methods' average misses were: PBE0-D3(BJ) 0.19, r²SCAN-D4 0.31, CCSD(T) 0.08 (on 12). Between like-charged cases that differ only in the ion or the ligand, the 104 changes were off by 35% of their measured mean size, and 96% of the 83 of 0.2 V or more had the right sign. Within one oxidation state, the 46 changes were off by 14% of their measured mean size, and 100% of the 35 of 0.2 V or more had the right sign. The check of ωB97M-V, whose marks were 0.3 V, 50% and 85%, was passed."], "members": [{"member": "n = 1", "note": "[SnF(OH)₃(H₂O)₂] + 2 H⁺ + 2 e⁻ ⇌ [SnF(OH)(H₂O)₂] + 2 H₂O.", "ωB97M-V": 0.15, "PBE0-D3(BJ)": 0.23, "r²SCAN-D4": 0.06, "CCSD(T)": 0.1}, {"member": "n = 2", "note": "[SnF₂(OH)₂(H₂O)₂] + 2 H⁺ + 2 e⁻ ⇌ [SnF₂(H₂O)] + 3 H₂O.", "ωB97M-V": 0.14, "PBE0-D3(BJ)": 0.28, "r²SCAN-D4": 0.09, "CCSD(T)": 0.1}], "agreement": {"margin": 0.05, "all methods": {"on_each_member's_sign": {"agree": 2, "disagree": 0}, "on_each_pair's_order": {"agree": 0, "disagree": 0, "too_close_to_tell": 1}}, "PBE0-D3(BJ) against ωB97M-V": {"on_each_member's_sign": {"agree": 2, "disagree": 0}, "on_each_pair's_order": {"agree": 0, "disagree": 0, "too_close_to_tell": 1}, "mean_difference": 0.11, "mean_absolute_difference_as_percent_of_the_mean_size": 75.9, "mean_absolute_difference_in_changes_between_members_as_percent_of_their_mean_size": null}, "r²SCAN-D4 against ωB97M-V": {"on_each_member's_sign": {"agree": 2, "disagree": 0}, "on_each_pair's_order": {"agree": 0, "disagree": 0, "too_close_to_tell": 1}, "mean_difference": -0.07, "mean_absolute_difference_as_percent_of_the_mean_size": 48.3, "mean_absolute_difference_in_changes_between_members_as_percent_of_their_mean_size": null}, "CCSD(T) against ωB97M-V": {"on_each_member's_sign": {"agree": 2, "disagree": 0}, "on_each_pair's_order": {"agree": 0, "disagree": 0, "too_close_to_tell": 1}, "mean_difference": -0.045, "mean_absolute_difference_as_percent_of_the_mean_size": 31.0, "mean_absolute_difference_in_changes_between_members_as_percent_of_their_mean_size": null}}}, {"quantity": "standard potential against the hydrogen electrode, in V, with no outer waters", "methods_and_checks": ["Single points in def2-TZVPD and SMD water, with any CCSD(T) in a local approximation (DLPNO) and near its basis limit, on B3LYP-D4's structures and vibrations of the lowest forms that a learned potential proposed, at 25 °C. Each species' form was chosen by ωB97M-V, allowing for outer waters, and so needn't be its lowest without them, or in another method. Against 76 potentials that were measured, or follow from measured constants, ωB97M-V's values with no outer waters were 0.47 V off on average (83% of their mean size), with a mean error of +0.43. The other methods' average misses were: PBE0-D3(BJ) 0.36, r²SCAN-D4 0.27, LC-ωPBE-D3(BJ) 0.44, CCSD(T) 0.29 (on 12). Between like-charged cases that differ only in the ion or the ligand, the 104 changes were off by 29% of their measured mean size, and 99% of the 83 of 0.2 V or more had the right sign. Within one oxidation state, the 46 changes were off by 18% of their measured mean size, and 100% of the 35 of 0.2 V or more had the right sign. The check of ωB97M-V, whose marks were 0.3 V, 50% and 85%, was missed."], "members": [{"member": "n = 1", "note": "[SnF(OH)₃(H₂O)₂] + 2 H⁺ + 2 e⁻ ⇌ [SnF(OH)(H₂O)₂] + 2 H₂O.", "ωB97M-V": 0.3, "PBE0-D3(BJ)": 0.36, "r²SCAN-D4": 0.2, "LC-ωPBE-D3(BJ)": 0.21, "CCSD(T)": 0.25}, {"member": "n = 2", "note": "[SnF₂(OH)₂(H₂O)₂] + 2 H⁺ + 2 e⁻ ⇌ [SnF₂(H₂O)] + 3 H₂O.", "ωB97M-V": 0.39, "PBE0-D3(BJ)": 0.46, "r²SCAN-D4": 0.28, "LC-ωPBE-D3(BJ)": 0.32, "CCSD(T)": 0.35}], "agreement": {"margin": 0.05, "all methods": {"on_each_member's_sign": {"agree": 2, "disagree": 0}, "on_each_pair's_order": {"agree": 1, "disagree": 0}}, "PBE0-D3(BJ) against ωB97M-V": {"on_each_member's_sign": {"agree": 2, "disagree": 0}, "on_each_pair's_order": {"agree": 1, "disagree": 0}, "mean_difference": 0.065, "mean_absolute_difference_as_percent_of_the_mean_size": 18.8, "mean_absolute_difference_in_changes_between_members_as_percent_of_their_mean_size": 11.1}, "r²SCAN-D4 against ωB97M-V": {"on_each_member's_sign": {"agree": 2, "disagree": 0}, "on_each_pair's_order": {"agree": 1, "disagree": 0}, "mean_difference": -0.105, "mean_absolute_difference_as_percent_of_the_mean_size": 30.4, "mean_absolute_difference_in_changes_between_members_as_percent_of_their_mean_size": 11.1}, "LC-ωPBE-D3(BJ) against ωB97M-V": {"on_each_member's_sign": {"agree": 2, "disagree": 0}, "on_each_pair's_order": {"agree": 1, "disagree": 0}, "mean_difference": -0.08, "mean_absolute_difference_as_percent_of_the_mean_size": 23.2, "mean_absolute_difference_in_changes_between_members_as_percent_of_their_mean_size": 22.2}, "CCSD(T) against ωB97M-V": {"on_each_member's_sign": {"agree": 2, "disagree": 0}, "on_each_pair's_order": {"agree": 1, "disagree": 0}, "mean_difference": -0.045, "mean_absolute_difference_as_percent_of_the_mean_size": 13.0, "mean_absolute_difference_in_changes_between_members_as_percent_of_their_mean_size": 11.1}}}]}